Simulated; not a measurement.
{"formula": "Co5Ga3", "space_group": "Cmmm", "property": "surface energy and work function", "of": {"face": "(1 1 0)", "terminations": ["CoGa, with CoGa at 1.18 Å and 2 Co at 2.33 Å beneath it as cut", "CoGa, with 2 Co at 1.15 Å beneath it as cut"]}, "method": {"name": "r²SCAN on a slab", "program": "dft", "known_error": "In our r²SCAN tests on four faces of Fe and Ni, work functions were 0.25 to 1.0 eV too low, and Fe's mean surface energy matched measurement; other magnets' are untested."}, "notes": ["The slab was started in the crystal's magnetic order, and no other was tried at the face.", "The surface stress is rough: in our test on one face of a metal, it went from 0.8 to 1.9 N/m with the mesh and the thickness.", "The moments are sizes, for each element's outermost atoms, however deep those lie. Each is within a sphere whose radius is about 0.4 of its atom's shortest bond, so a change in that bond at the face changes the value by that alone.", "The slab's two sides differ, so its energy and stress are their means, and any pair of numbers is in the order of the terminations.", "The slab is bare and stoichiometric. A learned potential (PET-OMat) chose its cut and starting positions, from which r²SCAN relaxed it, with its middle held. A reconstruction may have been missed, and no other thickness was tried.", "The remaining notes are on the crystal's structure and ground state.", "r²SCAN puts the magnetic metals Cr, Fe and Co too low in energy beside many of their compounds, so one that has been made can seem unstable, most of all where that element is among its competing phases.", "r²SCAN can give a metal moments that are too large, or that the real one lacks, and can choose the wrong order."], "structure": {"cell": {"a": 5.695, "b": 8.074, "c": 4.028}, "sites": [["Co", "2a", 0, 0, 0], ["Co", "4e", 0.25, 0.25, 0], ["Co", "4h", 0.2449, 0, 0.5], ["Ga", "2b", 0.5, 0, 0], ["Ga", "4j", 0, 0.2472, 0.5]], "relaxed_in": "r²SCAN", "starting_structure": "a calculated one from the Alexandria database", "slab": {"atoms": 24, "thickness_A": 14.0, "surface_cell": {"a": 4.03, "b": 4.94, "gamma": 90.0}}}, "values": {"mean_surface_energy_J_per_m2": 1.91, "work_function_eV": [4.52, 4.59], "mean_tensile_surface_stress_averaged_over_directions_N_per_m": 2.1, "outer_atoms_move_out_from_slab_middle_A": [{"Co": -0.16, "Ga": 0.03}, {"Ga": 0.05, "Co": -0.13}], "moment_within_spheres_of_topmost_atoms_μB": [{"Co": 1.66}, {"Co": 1.79}], "their_moment_within_spheres_in_the_crystal_μB": [{"Co": 1.09}, {"Co": 1.17}]}, "ground_state": {"method": "r²SCAN", "program": "dft", "energy_above_hull_meV_per_atom": 4, "magnetic_order": "ferromagnetic"}, "notes_on_the_results": {"notes": ["The cut breaks 40.2 Co–Ga (2.47 to 2.85 Å), 25.1 Co–Co (2.47 to 2.91 Å) and 15.1 Ga–Ga (2.85 to 2.87 Å) bonds per nm², for the two new faces together.", "Another cut of this face gives 1.91 J/m²."]}, "run_times": {"this_property": ["The learned potential PET-OMat, first guess at the structure, which DFT may not use (8 atoms): 8 s on 4 vCPUs (AMD EPYC).", "The learned potential PET-OMat, screening and relaxations of candidate slabs, 4 runs (at most 96 atoms): from 20 s (1 face) to 3.2 min (12 faces) on 16 vCPUs (AMD EPYC), summing to 5.1 min.", "r²SCAN relaxation in a fixed cell, 4 runs (spin-polarised, cell with vacuum): from 67 s (24 atoms, 64 k-points, 5 steps) to 3.6 min (48 atoms, 40 k-points, 6 steps) on 16 vCPUs (AMD EPYC), summing to 8.4 min.", "r²SCAN single point, 8 runs (spin-polarised): from 24 s (8 atoms, 2,057 k-points) to 3.3 min (48 atoms, 77 k-points, cell with vacuum) on 16 vCPUs (AMD EPYC), summing to 12 min.", "Together these used 6.8 vCPU-hours.", "These runs were for 4 cuts of its faces together."]}}